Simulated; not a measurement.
{"formula": "C8H20Cl5Hg2N", "space_group": "P-1", "property": "Bader charges", "method": {"name": "r²SCAN+rVV10, with Bader's analysis of the density", "program": "our DFT code", "known_error": "In our tests on over 100 crystals, our DFT code's and VASP's mean charges of an element differed by 0.01 e in the median, and by about 0.3 e at most, in perchlorates, where our DFT code's match a calculation with all the electrons."}, "notes": ["Sites are numbered by element in the order of the structure's list, and are given only where an element's atoms differ by 0.05 e or more.", "A Bader charge is not an oxidation state: in a salt it's usually smaller, and in an alloy it also counts how the atoms share the space.", "Our own script averages the atoms' charges, and gives any maximum of the density on a bond between two like atoms of a non-metal or metalloid to those atoms.", "The values leave out spin–orbit coupling.", "The remaining notes are on the crystal's structure and ground state.", "In a crystal of molecules, the gap in r²SCAN+rVV10 was typically 35 to 45% narrower than by G₀W₀ in our tests."], "values": {"mean_charges_e": {"N": -1.0, "H": 0.05, "Hg": 0.9, "C": 0.11, "Cl": -0.53}, "charges_of_unlike_sites_e": {"H1": 0.06, "H2": 0.02, "H3": 0.04, "H4": 0.07, "H5": 0.07, "H6": 0.03, "H7": 0.04, "H8": 0.04, "H9": 0.08, "H10": 0.05, "H11": 0.03, "H12": 0.07, "H13": 0.04, "H14": 0.05, "H15": 0.07, "H16": 0.08, "H17": 0.04, "H18": 0.05, "H19": 0.02, "H20": 0.03, "C1": -0.02, "C2": -0.03, "C3": 0.24, "C4": 0.24, "C5": 0.24, "C6": -0.03, "C7": 0.26, "C8": -0.02, "Cl1": -0.49, "Cl2": -0.57, "Cl3": -0.55, "Cl4": -0.54, "Cl5": -0.5}, "mean_basin_volumes_Å3": {"N": 7.2, "H": 6.0, "Hg": 22.7, "C": 8.6, "Cl": 30.9}}, "structure": {"cell": {"a": 8.16, "b": 10.227, "c": 10.791, "alpha": 106.18, "beta": 96.72, "gamma": 108.11}, "sites": [["N", "2i", 0.2032, 0.3978, 0.203], ["H", "2i", 0.0221, 0.0396, 0.1912], ["H", "2i", -0.0044, 0.1067, 0.0595], ["H", "2i", 0.058, 0.6458, 0.6443], ["H", "2i", 0.0634, 0.6569, 0.8836], ["H", "2i", 0.0646, 0.5324, 0.1749], ["H", "2i", 0.0594, 0.5459, 0.4066], ["H", "2i", 0.1041, 0.8489, 0.8055], ["H", "2i", 0.1543, 0.5311, 0.6929], ["H", "2i", 0.1276, 0.279, 0.0001], ["H", "2i", 0.1876, 0.2948, 0.3471], ["H", "2i", 0.1827, 0.5441, 0.0181], ["H", "2i", 0.2978, 0.2352, 0.2241], ["H", "2i", 0.2933, 0.455, 0.9138], ["H", "2i", 0.3064, 0.5413, 0.3974], ["H", "2i", 0.353, 0.3289, 0.0705], ["H", "2i", 0.3576, 0.6217, 0.2757], ["H", "2i", 0.4112, 0.5839, 0.0714], ["H", "2i", 0.3771, 0.3879, 0.6063], ["H", "2i", 0.4245, 0.5083, 0.7686], ["H", "2i", 0.4722, 0.5787, 0.6394], ["Hg", "2i", 0.241, 0.9966, 0.4811], ["Hg", "2i", 0.464, 0.9476, 0.1572], ["C", "2i", 0.0304, 0.5494, 0.6746], ["C", "2i", 0.0135, 0.134, 0.1665], ["C", "2i", 0.0352, 0.432, 0.1986], ["C", "2i", 0.1815, 0.2623, 0.241], ["C", "2i", 0.2437, 0.3685, 0.0664], ["C", "2i", 0.2854, 0.497, 0.0167], ["C", "2i", 0.3506, 0.5266, 0.3049], ["C", "2i", 0.4717, 0.4903, 0.6773], ["Cl", "2i", 0.0139, 0.1838, 0.5064], ["Cl", "2i", 0.1676, 0.8219, 0.1875], ["Cl", "2i", 0.3244, 0.1551, 0.7612], ["Cl", "2i", 0.4298, 0.8172, 0.8867], ["Cl", "2i", 0.4966, 0.1541, 0.4408]], "relaxed_in": "r²SCAN+rVV10", "starting_structure": "a measured one from the Crystallography Open Database"}, "ground_state": {"method": "r²SCAN+rVV10", "program": "our DFT code", "energy_above_hull_meV_per_atom": 59, "magnetic_order": "none"}, "notes_on_the_results": {"notes": ["The remaining notes are on the crystal's structure and ground state.", "Its volume ends 7% smaller than in the measured structure from which it began. The calculation leaves out thermal and zero-point expansion."]}, "run_times": {"this_property": ["Our DFT code, r²SCAN+rVV10 single point with Bader charges (72 atoms, 60 k-points): 72 s on 16 vCPUs (Intel Xeon)."]}}